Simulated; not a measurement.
{"step": "Co(PF3)* → Co* + PF3*", "face": "CoSi₂(111)", "about": "Part of a network of reactions for the thermal atomic layer deposition of CoSi2 on itself. The slab was cut from the crystal at rev-vdW-DF2's lattice (a = 5.349 Å), and is 10.7 Å thick, with its lowest 50% of atoms held and Si outermost. In rev-vdW-DF2 it had the lowest surface energy of 18 endings of 9 low-index faces that aren't polar, each in its smallest cell, at chemical potentials midway between those of the film's equilibria with its two neighbouring solids. In rev-vdW-DF2's tests of this slab with Cl, CO and an adatom, a finer k-mesh than the energies' moved an energy of adsorption by up to 0.02 eV (1.6%), a wider cell (where the site was the same) by 0.01 eV (1.2%), and more held layers by 0.09 eV (7.5%), where the percentages are of those energies' mean size.", "method": "Plane-wave PAW DFT in our DFT code. rev-vdW-DF2 made the structures and vibrations, from starts that learned potentials proposed, and r²SCAN+rVV10, optB88-vdW and RPBE are single points on those structures. optB88-vdW is close kin to rev-vdW-DF2, so their agreement shows little, and RPBE has no dispersion, so it binds large fragments too weakly. A star marks what is adsorbed. Each fragment is alone in its cell on a clean face, where a film that grows is crowded and rough. Energies are electronic, with no zero-point energy unless they say so. The slab is Co36Si72, with its lowest 54 atoms held, in a cell of 1.12 nm² by 27.5 Å, with a dipole correction. Its k-mesh is 2×2 shifted for structures and 3×3 shifted for energies, which are extrapolated from a Gaussian smearing of 0.2 eV. Each energy had a search for lower electronic states. rev-vdW-DF2's also tested for a magnet, and the other methods have spin only where it found one. Wavenumbers are with the slab held still, so by the reduced mass the stretch of a bond to one of its atoms is too low, by up to about half where that atom is much the lighter. Reactants and products are each at their lowest found, and apart, from runs that aren't among those timed here. Atoms count as bonded within 1.22 times the sum of their covalent radii plus 0.1 Å, and hollows of different stacking aren't told apart.", "search": "The learned potential PET-MAD began 18 scans and 40 guesses with the bonds half made, and refined the lowest, which it also tried at 24 other places. Another learned potential climbed from 32 copies of the lowest tops. DFT tried 1 of the lowest paths, and a lower one may exist. Moves between sites and conformers are taken to be faster than the step. One calculator jumped between all these structures, which is the likely cause of any warning on its trajectory's energy.", "known_errors": ["Against 15 barriers of small molecules on Ru, Rh, Ir and NiAl, derived from measurements (three are those of functionals that match molecular beams, one of them RPBE), the mean absolute error was 0.41 eV (46% of the mean size) in rev-vdW-DF2, 0.50 (55%) in r²SCAN+rVV10, 0.35 (39%) in optB88-vdW and 0.16 (18%) in RPBE. On average rev-vdW-DF2 put the 7 from the gas 0.56 eV (77%) too low, the 5 splittings on the surface 0.29 eV (31%) too low and the 3 recombinations 0.28 eV (22%) too high. In rev-vdW-DF2, 29 differences between them of over 0.2 eV (0.87 on average) were 58% off, and 86% had the right sign. So rev-vdW-DF2 missed our pass mark (0.2 eV and 25%, with differences under 50% off and 85% right in sign). RPBE met it. Trends between faces are barely tested. No measured case had a halogen, a precursor or a large ligand, or was on Mo or a silicide.", "In all 26 whole reactions that were checked against tabulated enthalpies (of metal halides, carbonyls and RuO₄), all four methods put the way from the gaseous precursor to the film too far uphill, by a mean 1.6 to 1.9 eV a molecule (47% to 57% of the mean size). Their spread doesn't show this error, and how it's shared among the steps is unknown.", "A random 162 steps were searched again on PET-MAD alone, about three times as hard and from another seed. In rev-vdW-DF2 its top was over 0.1 eV lower (about 14% of a typical barrier) in 24, and that much higher in 11. Only 10 of the lower ones were converged saddles that lead to the products, and those were at most 0.5 eV lower.", "As a test of the program alone, VASP made r²SCAN+rVV10 single points on the same structures for 1099 steps of smaller fragments without spin. Its barriers differed from our DFT code's by a mean 0.004 eV (0.6% of their mean size), and by at most 0.03."], "outcome": "The top is a saddle that was converged on DFT's forces, with a negative curvature along its mode. DFT relaxations from its two sides gave the structures before and after it. Those could stop at 0.05 eV/Å, so either may be a shelf and no true minimum.", "top_above_the_reactants_eV": {"rev-vdW-DF2": 1.72, "r²SCAN+rVV10": 1.8, "optB88-vdW": 1.73, "RPBE": 1.74, "range": "0.08 eV, 5% of their mean size (0.08 eV without RPBE)"}, "reaction_energy_eV": {"rev-vdW-DF2": 0.54, "r²SCAN+rVV10": 0.17, "optB88-vdW": 0.59, "RPBE": 0.66, "range": "0.49 eV, 100% of their mean size (0.42 eV without RPBE)", "signs": "agree"}, "rates": {"about": "By transition-state theory, at kT/h over the highest in free energy of the top and the two sides, with no tunnelling, diffusion or count of equivalent paths. Where two fragments meet, a constant is per site, and is to be multiplied by both coverages. The adsorbate's atoms vibrate harmonically on a rigid slab, with imaginary modes and those under 50 cm⁻¹ raised to that, which understates the entropy of what is loosely bound.", "°C": [200, 300, 400], "forward": {"rev-vdW-DF2_zero_point_change_to_the_top_eV": -0.03, "rev-vdW-DF2_prefactor_over_the_top_at_300_°C_per_s": "1.0e+13", "log10_rate_constant_per_s": {"rev-vdW-DF2": [-5.0, -1.8, 0.4], "r²SCAN+rVV10": [-5.9, -2.6, -0.2], "optB88-vdW": [-5.1, -1.9, 0.4], "RPBE": [-5.2, -2.0, 0.3], "range": [0.9, 0.8, 0.6], "range_without_RPBE": [0.9, 0.8, 0.6]}}, "backward": {"rev-vdW-DF2_zero_point_change_to_the_top_eV": -0.03, "rev-vdW-DF2_prefactor_over_the_top_at_300_°C_per_s": "2.4e+13", "log10_rate_constant_per_s": {"rev-vdW-DF2": [1.1, 3.3, 4.8], "r²SCAN+rVV10": [-3.7, -0.7, 1.4], "optB88-vdW": [1.6, 3.7, 5.1], "RPBE": [2.2, 4.2, 5.6], "range": [5.9, 4.9, 4.2], "range_without_RPBE": [5.3, 4.4, 3.7]}}}, "in_rev-vdW-DF2": {"apart": {"Co(PF3)*": "Co to 3 Co and 4 Si", "Co*": "Co to 3 Co and 4 Si", "PF3*": "P to 1 Co"}, "along_the_path": {"before": {"eV_against_the_top_on_the_structures_mesh": -1.71, "parting_Co1–P3_Å": 2.06, "bonded": "Co to 3 Co and 4 Si"}, "top": {"eV_against_the_top_on_the_structures_mesh": 0.0, "parting_Co1–P3_Å": 2.84, "bonded": "Co to 3 Co and 4 Si; P to 1 Si"}, "after": {"eV_against_the_top_on_the_structures_mesh": -0.06, "parting_Co1–P3_Å": 3.42, "bonded": "Co to 3 Co and 4 Si; P to 1 Si"}}, "at_the_top": {"bonds_to_the_slab_Å": {"Co1–Si(s)": [2.18, 2.28, 2.29, 2.29], "Co1–Co(s)": [2.51, 2.52, 2.52], "P3–Si(s)": [2.33]}, "own_bonds_Å": {"F2–P3": 1.59, "P3–F4": 1.57, "P3–F5": 1.57}, "bader_charge_e": -0.52, "bader_charges_e": {"Co1": -0.3, "F2": -0.79, "P3": 2.14, "F4": -0.79, "F5": -0.79}, "work_function_eV": {"clean": 5.15, "with_it": 5.01}, "d_band_centre_of_the_bonded_atoms_when_clean_eV": -1.26, "largest_move_of_a_slab_atom_Å": 0.17, "wavenumbers_cm-1": "67i 21 28 65 93 131 207 208 228 309 335 449 783 803 841", "structure_Å": "Co1 0.00 0.00 0.61; F2 0.02 -0.90 3.37; P3 -0.01 -2.18 2.43; F4 1.17 -2.96 3.12; F5 -1.25 -2.89 3.09; Si(s) 0.00 0.02 -1.57; Co(s) -1.88 -1.10 -0.65; Co(s) 1.89 -1.10 -0.65; Co(s) 0.01 2.18 -0.64; Si(s) 1.93 1.13 0.16; Si(s) 0.00 -2.24 0.10; Si(s) -1.93 1.13 0.16"}}, "run_times": ["a search for a fragment's poses with the learned potential PET-MAD (113 atoms): 894 s on 16 vCPUs (AMD EPYC).", "a search for a step's saddles with the learned potential PET-MAD (113 atoms): 1,289 s on 16 vCPUs (AMD EPYC).", "rev-vdW-DF2 search for a saddle and its ends in our DFT code, with the learned potential PET-MAD choosing the steps, 2 runs (113 atoms): 565 to 944 s each on 16 vCPUs (AMD EPYC, Intel Xeon).", "rev-vdW-DF2 relaxation of a slab in our DFT code (108 atoms): 32 s on 16 vCPUs (AMD EPYC).", "rev-vdW-DF2 single point on a slab in our DFT code, with a search for lower electronic states, 3 runs (108 to 113 atoms): 19 to 393 s each on 16 vCPUs (AMD EPYC).", "r²SCAN+rVV10 single point on a slab in our DFT code, with a search for lower electronic states, 2 runs (108 to 113 atoms): 115 to 149 s each on 16 vCPUs (AMD EPYC).", "optB88-vdW single point on a slab in our DFT code, with a search for lower electronic states, 2 runs (108 to 113 atoms): 45 to 94 s each on 16 vCPUs (AMD EPYC, Intel Xeon).", "RPBE single point on a slab in our DFT code, with a search for lower electronic states, 2 runs (108 to 113 atoms): 34 to 41 s each on 16 vCPUs (AMD EPYC).", "searches for saddles and their ends with a learned potential, and not DFT (113 atoms): 37 s on one shared H100.", "rev-vdW-DF2 force constants of an adsorbate by finite differences in our DFT code (113 atoms): 445 s on 16 vCPUs (AMD EPYC)."]}